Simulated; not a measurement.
{"formula": "(H3O)Cl", "space_group": "R3m", "property": "refractive index and optical absorption", "method": {"name": "r²SCAN+rVV10 by independent particles, moved to HSE06's gap, without excitons, local fields, phonons or spin–orbit coupling", "program": "dft", "known_error": "In our tests on three crystals of molecules or rare-gas atoms the refractive index was 6 to 9% too high, partly because their relaxed cells are denser than the measured ones."}, "notes": ["The onsets rest on HSE06's gap, which is too narrow in such crystals, and leave out excitons, which lower a real edge and so take back much of that error, or reverse it. In our two tests, that gap lay 0.3 and 0.4 eV above the measured edge of absorption.", "The remaining notes are on the crystal's structure and ground state.", "In a crystal of molecules, the gap in r²SCAN+rVV10 was typically 35 to 45% narrower than by G₀W₀ in our tests."], "caution": "The crystal's structure or ground state is in some doubt; see the notes after the results.", "values": {"refractive_index_at_long_wavelengths": 1.6, "electronic_permittivity": 2.58, "refractive_index_at_589_nm": 1.62, "refractive_index_at_589_nm_by_polarisation": {"across c": 1.66, "along c": 1.55}, "birefringence_at_long_wavelengths": 0.104, "birefringence_at_589_nm": 0.107, "abbe_number": 58, "onset_of_direct_absorption_at_1_per_μm_eV": 6.91, "onset_above_band_gap_eV": 0.09, "onset_of_direct_absorption_at_10_per_μm_eV": 7.75, "direct_absorption_at_589_nm_per_μm": 0, "efficiency_of_an_ideal_solar_cell_0.5_μm_thick_by_direct_absorption_percent": 0.0}, "structure": {"cell": {"a": 4.829, "c": 8.049}, "sites": [["O", "3a", 0, 0, 0], ["H", "9b", 0.1146, 0.8854, 0.0412], ["Cl", "3a", 0, 0, 0.4518]], "relaxed_in": "r²SCAN+rVV10", "starting_structure": "a calculated one from the Materials Project"}, "ground_state": {"method": "r²SCAN+rVV10", "program": "dft", "energy_above_hull_meV_per_atom": 0, "magnetic_order": "none"}, "notes_on_the_results": {"notes": ["Every transition is moved up by 0.91 eV, which makes the least direct gap 6.82 eV, as in HSE06. That is also its band gap.", "The transition across r²SCAN+rVV10's least direct gap, at Γ, is allowed: its Kane energy 2|p|²/m is 2.30 eV, as a mean over polarisations (0.00 across c and 6.9 along c).", "Some polarisation reaches 1 per μm at 6.83 eV, and at 7.31 eV all of them do, a spread of 0.48 eV. By axis, it is first reached at 7.31 eV across c and 6.83 eV along c.", "Up to 14 eV, the mean ε₂, smoothed by 0.1 eV, has peaks of 4.8 at 10.4 eV and 7.7 at 12.5 eV.", "The remaining notes are on the crystal's structure and ground state.", "The crystal's relaxation moved far from the starting structure.", "An estimate puts this formula's other structure higher. It rests on a stored DFT result in the DFT code's r²SCAN, shifted by a fit to the scale of the DFT code's r²SCAN+rVV10. Only the shift depends on a structure that a learned potential relaxed."]}, "run_times": {"this_property": ["HSE06 single point with band energies (5 atoms, 108 k-points, bands at 1 k-point): 6 s on 16 vCPUs (Intel Xeon).", "r²SCAN+rVV10 single point with independent-particle optics (5 atoms, 7×7×7 k-mesh, 23 bands, k·p interpolation between the k-points): 13 s on 4 vCPUs (Intel Xeon).", "r²SCAN+rVV10 single point with independent-particle optics (5 atoms, 7×7×7 k-mesh, 1 k-point for the optics, 10 empty bands): 5 s on 4 vCPUs (Intel Xeon).", "Together these used 2.8 vCPU-minutes."]}}